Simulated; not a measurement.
{"formula": "SrBiBSe4", "space_group": "C2/m", "property": "Bader charges", "method": {"name": "r²SCAN+rVV10, with Bader's analysis of the density", "program": "our DFT code", "known_error": "In our tests on over 100 crystals, our DFT code's and VASP's mean charges of an element differed by 0.01 e in the median, and by about 0.3 e at most, in perchlorates, where our DFT code's match a calculation with all the electrons."}, "notes": ["Sites are numbered by element in the order of the structure's list, and are given only where an element's atoms differ by 0.05 e or more.", "A Bader charge is not an oxidation state: in a salt it's usually smaller, and in an alloy it also counts how the atoms share the space.", "Our own script averages the atoms' charges, and gives any maximum of the density on a bond between two like atoms of a non-metal or metalloid to those atoms.", "The values leave out spin–orbit coupling.", "The remaining notes are on the crystal's structure and ground state.", "Without spin–orbit coupling, the gap in r²SCAN+rVV10 of a compound of Pb, Bi or Po can be far wider than the real one, as it is in PbTe and Bi₂Te₃.", "With spin–orbit coupling a gap in r²SCAN+rVV10 is usually too narrow, so it needn't be nearer the real one than the gap without."], "structure": {"cell": {"a": 14.789, "b": 6.506, "c": 7.925, "beta": 102.87}, "sites": [["Sr", "4i", 0.1856, 0, 0.1725], ["Bi", "4i", 0.4595, 0, 0.2438], ["B", "4i", 0.1053, 0, 0.6549], ["Se", "4i", 0.03, 0, 0.8238], ["Se", "4i", 0.3375, 0, 0.9397], ["Se", "8j", 0.1428, 0.2561, 0.5686]], "relaxed_in": "r²SCAN+rVV10", "starting_structure": "a calculated one from the Open Quantum Materials Database"}, "values": {"mean_charges_e": {"Sr": 1.56, "Bi": 1.08, "B": 1.09, "Se": -0.94}, "charges_of_unlike_sites_e": {"Se1": -0.98, "Se2": -1.02, "Se3": -0.87}, "mean_basin_volumes_Å3": {"Sr": 20.5, "Bi": 25.8, "B": 6.9, "Se": 33.2}}, "ground_state": {"method": "r²SCAN+rVV10", "program": "our DFT code", "energy_above_hull_meV_per_atom": 61, "magnetic_order": "none"}, "run_times": {"this_property": ["Our DFT code, r²SCAN+rVV10 single point with Bader charges (14 atoms, 96 k-points): 16 s on 16 vCPUs (AMD EPYC)."]}}